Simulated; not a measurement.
{"subject": "A step of wet etching: the Si–C bond of Si(OH)₃–CH₂F, attacked in water by OH⁻, with 3 further water molecules", "context": "The cluster is a free molecule that stands for one site of a low-k film, as made or after a plasma, with no lattice to hold it. The etchant is met in TMAH, KOH and ammonia baths. Clusters and etchants are crossed systematically, so this needn't be a workable etch, and one step's rate isn't a film's etch rate.", "cluster_smiles": "O[Si:1](O)(O)[CH2:2]F", "etchant_smiles": "[OH-:3]", "numbered_atoms": "1 is the centre, 2 leaves it, and 3 or an atom like it attacks. Protons on N, O, S and halogens are free to move, so the names are of the starting forms.", "total_charge": -1, "method": {"search": "A learned potential (OrbMol-v2), with a correction for the solvent that we fitted to DFT, searched at random for the complexes, intermediates and saddles, with protons passing directly or by way of the other molecules. It kept only paths on which the named etchant breaks the named bond, though a water may bind the centre too, and which leave the cluster's other bonds whole. So an attack by another of the molecules, on another bond or on a capping group may be faster. Most of that search ran on a quicker network that we taught to copy the potential, which then refined the lowest. All structures are closed shells, so no path by way of radicals, or of the solid's own electrons and holes, was searched.", "structures_and_vibrations": "B3LYP-D4 in PySCF, in a C-PCM continuum of water with SMD's radii (but at least 2 Å for metals), then converged the lowest candidates, followed each saddle downhill to both its ends by relaxations in short steps, and gave the vibrations, by differences of its forces. Its basis is def2-SVP on H to F, and def2-TZVP on heavier atoms without the main groups' f functions, with diffuse functions on N, chalcogens and halogens. Every structure, vibration and energy here is from DFT or beyond. ", "energies": "Final energies are single points by PySCF, in the def2-TZVPD basis with density fitting, in SMD's continuum of water at 25 °C, with SMD18's radii for Br and I and at least 2 Å for each metal. Elements past Kr have def2's scalar-relativistic core potentials, and there is no other relativity, no spin–orbit coupling and no counterpoise correction. The second continuum is C-PCM, with 1.2 times the van der Waals radii (1.32 Å for H, and at least 2.4 Å for metals) and no surface tensions. The values in a vacuum are on the same structures. There most ions with two or more negative charges don't bind their last electrons, which only the basis holds in. CCSD(T) is a composite estimate of its basis limit in a vacuum, with ωB97M-V's solvation energy added: Hartree–Fock in quadruple zeta, MP2's correlation extrapolated from triple and quadruple zeta (both by PySCF), and Psi4's DLPNO-CCSD(T) less its local MP2 in triple zeta, with its normal cut-offs, but for a tight one on pairs and looser ones on triples. The bases are jun-cc-pV(n+d)Z for H, B to F and Al to Cl, cc-pwCVnZ for the d block, and aug-cc-pwCVnZ less its highest diffuse shell for the heavier p block, with core potentials from Cu on. The d block's outer cores and the heavier p block's d shells are correlated, and other cores are frozen. On 14 small reactions of ours, the local approximation was 0.014 eV (0.6% of their mean size) from canonical CCSD(T) on average, and at most 0.04 eV (3%), and bound every complex a little too weakly.", "charges_and_bond_orders": "Charges, Wiberg's bond orders (both in intrinsic atomic orbitals) and frontier levels are ωB97M-V's in SMD. Atoms are numbered by their lines in that point's own structure, and angles are in degrees.", "free_energies": "A free energy adds to each method's energy the zero-point and thermal terms of a rigid rotor and harmonic oscillator, with Grimme's free-rotor entropy for soft modes, at 1 mol/L. Each state is the lowest arrangement that was found for it, with no symmetry number or entropy of conformers, so values are for one bond. Changes of conformer and of hydrogen bonds, the moves of protons away from an intermediate's centre or within the reactants' and products' complexes, and a metal's uptake of water are all taken to be fast.", "barriers_and_rates": "The barrier is the largest rise in free energy along the path, from the separate reactants, their complex, or any intermediate that is reached before that rise's top. B3LYP-D4, with estimated thermal terms, judges which minima off the path are so reached. But where such a minimum seemed deep enough to raise the barrier, and its way in lay within about 30 kJ/mol of that top, ωB97M-V at 25 °C settles it for all methods. Every method's barrier is along the path that is lowest by ωB97M-V, which needn't be its own lowest. Rates are Eyring's, with no tunnelling or recrossing. The continuum is that of pure water at 25 °C at every temperature, which is a rough stand-in for a hot or concentrated bath, and its own entropy is counted in the energy. Bringing molecules together costs a gas's entropy here, so a barrier from the separate reactants probably grows too fast with temperature, by roughly 15 kJ/mol in 100 K, and these rates give no reliable activation energy."}, "known_errors": "These calculations missed their check against measurements, in every method. On 31 measured rates of molecules in water, ωB97M-V's barriers are 13 kJ/mol (17%) off on average, which is over a hundredfold in rate. It orders 49 of 53 clearly different pairs of molecules' rates rightly, but its differences are about as far off as the measured ones are large. Against 19 etch rates of Si, Ge and their compounds, each taken as one site's barrier, it's 27 kJ/mol (30%) off, and orders only 16 of 21 clear pairs rightly, so it doesn't predict selectivities. Its 22 activation energies are 30 kJ/mol (51%) too low on average. No molecule tested an oxidation, fluoride's attack on Si, or any bond of Si or Ge but Si–O, and nothing tested HfO₂, ZrO₂, a low-k film or any III–V compound but AlN. Water's own path also runs in such a bath, so a barrier above water's doesn't mean that this etchant slows the step. In our own tests, three new searches in place of the one, with an earlier and less thorough way of following them up, moved 102 barriers by 4 kJ/mol (6%) on average, 13 of them by over 10, and by at most 26. Converging and vibrating the structures again in a triple-zeta basis on every atom moved 21 smaller cases' barriers by 1.2 kJ/mol (1.4%) on average, and by at most 4. The forces leave out the grid's response. Adding it, on a finer grid, moved 34 structures' free energies by 0.3 kJ/mol on average (0.4% of a typical barrier), and by at most 3.", "separate_reactants": {"about": "The zero of every level is the cluster alone at 1 mol/L, and the etchant together with its waters at 1 mol/L, each in the continuum.", "cluster": {"centre": "Si2", "centre's_charge": 1.86, "centre's_neighbours": [{"atoms": "Si2–C5", "group": "CH₂(F), which leaves", "length_ang": 1.875, "bond_order": 0.74, "charge": -0.39}, {"atoms": "Si2–O1", "group": "OH", "length_ang": 1.636, "bond_order": 0.77, "charge": -0.91, "hydrogen_bonds_accepted": 0, "angle_from_the_leaving_atom": 106}, {"atoms": "Si2–O3", "group": "OH", "length_ang": 1.642, "bond_order": 0.74, "charge": -0.92, "hydrogen_bonds_accepted": 0, "angle_from_the_leaving_atom": 109}, {"atoms": "Si2–O4", "group": "OH", "length_ang": 1.639, "bond_order": 0.75, "charge": -0.92, "hydrogen_bonds_accepted": 0, "angle_from_the_leaving_atom": 113}], "highest_filled_eV": -10.882, "lowest_empty_eV": 0.704}, "etchant_with_its_waters": {"molecules": "OH⁻ + 3 H₂O", "highest_filled_eV": -9.85}}, "mechanism": "associative: the centre takes a new group, and the bond breaks afterwards", "lowest_path_found": [{"point": "the reactants' complex", "molecules": "SiCH₄O₃F⁻ + 4 H₂O", "free_energy_at_25_C_kJ_per_mol": {"ωB97M-V": -12.7, "PBE0-D3(BJ)": -14.9, "r²SCAN-D4": -18.4, "LC-ωPBE-D3(BJ)": -7.2, "CCSD(T)": -14.2, "ωB97M-V in C-PCM": -18.1}, "energy_without_thermal_terms_by_ωB97M-V_kJ_per_mol": -86.1, "centre": "Si2", "centre's_charge": 1.78, "centre's_neighbours": [{"atoms": "Si2–C5", "group": "CH₂(F), which leaves", "length_ang": 1.89, "bond_order": 0.71, "charge": -0.39}, {"atoms": "Si2–O1", "group": "OH", "length_ang": 1.656, "bond_order": 0.73, "charge": -0.95, "hydrogen_bonds_accepted": 0, "angle_from_the_leaving_atom": 105}, {"atoms": "Si2–O3", "group": "OH", "length_ang": 1.664, "bond_order": 0.71, "charge": -0.96, "hydrogen_bonds_accepted": 0, "angle_from_the_leaving_atom": 108}, {"atoms": "Si2–O4", "group": "O", "length_ang": 1.595, "bond_order": 0.94, "charge": -1.08, "hydrogen_bonds_accepted": 2, "angle_from_the_leaving_atom": 110}]}, {"point": "saddle 1", "what": "Between the two ends of its descents, Si2–O10 forms.", "unstable_mode_per_cm": "163i", "that_mode_mostly_changes": ["Si2–O10"], "free_energy_at_25_C_kJ_per_mol": {"ωB97M-V": 32.7, "PBE0-D3(BJ)": 36.9, "r²SCAN-D4": 28.5, "LC-ωPBE-D3(BJ)": 41.2, "CCSD(T)": 34.4, "ωB97M-V in C-PCM": 27.2}, "energy_without_thermal_terms_by_ωB97M-V_kJ_per_mol": -40.8, "centre": "Si2", "centre's_charge": 1.79, "centre's_neighbours": [{"atoms": "Si2–C5", "group": "CH₂(F), which leaves", "length_ang": 1.893, "bond_order": 0.72, "charge": -0.39}, {"atoms": "Si2–O1", "group": "OH", "length_ang": 1.653, "bond_order": 0.74, "charge": -0.93, "hydrogen_bonds_accepted": 0, "angle_from_the_leaving_atom": 114}, {"atoms": "Si2–O3", "group": "OH", "length_ang": 1.66, "bond_order": 0.73, "charge": -0.92, "hydrogen_bonds_accepted": 0, "angle_from_the_leaving_atom": 119}, {"atoms": "Si2–O4", "group": "OH", "length_ang": 1.684, "bond_order": 0.67, "charge": -0.94, "hydrogen_bonds_accepted": 0, "angle_from_the_leaving_atom": 104}, {"atoms": "Si2–O10", "group": "OH", "length_ang": 2.386, "bond_order": 0.2, "charge": -0.9, "hydrogen_bonds_accepted": 2, "angle_from_the_leaving_atom": 78}]}, {"point": "intermediate 1", "what": "an adduct", "molecules": "SiCH₆O₄F⁻ + 3 H₂O", "free_energy_at_25_C_kJ_per_mol": {"ωB97M-V": 3.3, "PBE0-D3(BJ)": 12.2, "r²SCAN-D4": 4.4, "LC-ωPBE-D3(BJ)": 12.2, "CCSD(T)": 2.2, "ωB97M-V in C-PCM": 1.1}, "energy_without_thermal_terms_by_ωB97M-V_kJ_per_mol": -77.6, "centre": "Si2", "centre's_charge": 1.77, "centre's_neighbours": [{"atoms": "Si2–C5", "group": "CH₂(F), which leaves", "length_ang": 1.914, "bond_order": 0.7, "charge": -0.39}, {"atoms": "Si2–O1", "group": "OH", "length_ang": 1.775, "bond_order": 0.58, "charge": -0.97, "hydrogen_bonds_accepted": 0, "angle_from_the_leaving_atom": 94}, {"atoms": "Si2–O3", "group": "OH", "length_ang": 1.697, "bond_order": 0.69, "charge": -0.93, "hydrogen_bonds_accepted": 0, "angle_from_the_leaving_atom": 118}, {"atoms": "Si2–O4", "group": "OH", "length_ang": 1.701, "bond_order": 0.66, "charge": -0.89, "hydrogen_bonds_accepted": 1, "angle_from_the_leaving_atom": 122}, {"atoms": "Si2–O7", "group": "OH", "length_ang": 1.808, "bond_order": 0.49, "charge": -0.86, "hydrogen_bonds_accepted": 2, "angle_from_the_leaving_atom": 87}]}, {"point": "saddle 2", "what": "Between the two ends of its descents, Si2–C5 breaks and H12 moves from O3 to C5.", "unstable_mode_per_cm": "280i", "that_mode_mostly_changes": ["C5–H12", "Si2–C5"], "free_energy_at_25_C_kJ_per_mol": {"ωB97M-V": 86.8, "PBE0-D3(BJ)": 96.3, "r²SCAN-D4": 88.0, "LC-ωPBE-D3(BJ)": 106.7, "CCSD(T)": 89.5, "ωB97M-V in C-PCM": 76.0}, "energy_without_thermal_terms_by_ωB97M-V_kJ_per_mol": 9.2, "centre": "Si2", "centre's_charge": 1.88, "centre's_neighbours": [{"atoms": "Si2–C5", "group": "CH₂(F), which leaves", "length_ang": 2.791, "bond_order": 0.18, "charge": -0.54}, {"atoms": "Si2–O1", "group": "OH", "length_ang": 1.65, "bond_order": 0.73, "charge": -0.95, "hydrogen_bonds_accepted": 0, "angle_from_the_leaving_atom": 179}, {"atoms": "Si2–O3", "group": "OH", "length_ang": 1.666, "bond_order": 0.69, "charge": -0.91, "hydrogen_bonds_accepted": 1, "angle_from_the_leaving_atom": 75}, {"atoms": "Si2–O4", "group": "OH", "length_ang": 1.659, "bond_order": 0.7, "charge": -0.9, "hydrogen_bonds_accepted": 1, "angle_from_the_leaving_atom": 78}, {"atoms": "Si2–O7", "group": "OH", "length_ang": 1.653, "bond_order": 0.73, "charge": -0.92, "hydrogen_bonds_accepted": 0, "angle_from_the_leaving_atom": 81}], "other_changing_bonds": [{"atoms": "C5–H12", "length_ang": 2.037, "bond_order": 0.08}]}, {"point": "the products' complex", "molecules": "SiH₃O₄⁻ + CH₃F + 3 H₂O", "free_energy_at_25_C_kJ_per_mol": {"ωB97M-V": -117.6, "PBE0-D3(BJ)": -110.3, "r²SCAN-D4": -122.3, "LC-ωPBE-D3(BJ)": -108.1, "CCSD(T)": -121.6, "ωB97M-V in C-PCM": -116.1}, "energy_without_thermal_terms_by_ωB97M-V_kJ_per_mol": -187.9, "centre": "Si2", "centre's_charge": 1.88, "centre's_neighbours": [{"atoms": "Si2–C5", "group": "CH₃(F), which leaves", "length_ang": 4.0, "bond_order": 0, "charge": -0.11}, {"atoms": "Si2–O1", "group": "OH", "length_ang": 1.663, "bond_order": 0.69, "charge": -0.94, "hydrogen_bonds_accepted": 0}, {"atoms": "Si2–O3", "group": "OH", "length_ang": 1.669, "bond_order": 0.69, "charge": -0.94, "hydrogen_bonds_accepted": 0}, {"atoms": "Si2–O4", "group": "OH", "length_ang": 1.651, "bond_order": 0.72, "charge": -0.96, "hydrogen_bonds_accepted": 0}, {"atoms": "Si2–O7", "group": "O", "length_ang": 1.587, "bond_order": 0.96, "charge": -1.09, "hydrogen_bonds_accepted": 2}]}], "barrier": {"at_25_C_kJ_per_mol": {"ωB97M-V": 99.6, "PBE0-D3(BJ)": 111.2, "r²SCAN-D4": 106.4, "LC-ωPBE-D3(BJ)": 113.8, "CCSD(T)": 103.7, "ωB97M-V in C-PCM": 94.1}, "range_over_the_methods_kJ_per_mol": 19.7, "that_range_as_percent_of_ωB97M-V's_barrier": 20, "by_ωB97M-V_it_runs": "from the reactants' complex to saddle 2", "its_parts_by_ωB97M-V_kJ_per_mol": {"energy_in_a_vacuum": 56.3, "the_continuum": 38.9, "zero_point_energy": -0.8, "thermal_enthalpy": -2.7, "minus_T_times_entropy": 7.8}, "the_same_rise_by_the_structures'_B3LYP-D4_kJ_per_mol": 128.9}, "rates": [{"celsius": 25, "barrier_by_ωB97M-V_kJ_per_mol": 99.6, "log10_of_the_rate_per_second_with_1_mol_per_L_of_etchant": {"ωB97M-V": -4.6, "PBE0-D3(BJ)": -6.7, "r²SCAN-D4": -5.8, "LC-ωPBE-D3(BJ)": -7.1, "CCSD(T)": -5.4, "ωB97M-V in C-PCM": -3.7}, "log10_of_the_dilute_rate_constant_from_the_separate_reactants_by_ωB97M-V_L_per_mol_s": -2.4}, {"celsius": 80, "barrier_by_ωB97M-V_kJ_per_mol": 100.6, "log10_of_the_rate_per_second_with_1_mol_per_L_of_etchant": {"ωB97M-V": -2.0, "PBE0-D3(BJ)": -3.7, "r²SCAN-D4": -3.0, "LC-ωPBE-D3(BJ)": -4.6, "CCSD(T)": -2.6, "ωB97M-V in C-PCM": -1.2}}], "net_reaction": {"about": "That bond's reaction with the neutral reagent, between separate molecules in the continuum with no explicit water, each at 1 mol/L but for water, which is pure. Against eight measured equilibria, ωB97M-V's net reactions are 28 kJ/mol (109%) too favourable for the four in which HF replaces a borate's OH, and 6 (47%) off on average for the rest.", "smiles": "O + O[Si](O)(O)CF >> CF + O[Si](O)(O)O", "free_energy_at_25_C_kJ_per_mol": {"ωB97M-V": -121.9, "PBE0-D3(BJ)": -117.6, "r²SCAN-D4": -125.3, "LC-ωPBE-D3(BJ)": -118.7, "CCSD(T)": -123.9, "ωB97M-V in C-PCM": -128.2}, "energy_without_thermal_terms_by_ωB97M-V_kJ_per_mol": -113.1}, "starts_in_the_search": 8086, "series": ["Si(OH)₃ bound to an organic group, in which what changes is the group that leaves", "Si(OH)₃–CH₂F with each etchant"], "structures_ang": {"the separate cluster": ["O 1.624 0.644 -0.547", "Si 0.092 0.082 -0.431", "O -0.159 -1.350 -1.194", "O -0.891 1.176 -1.152", "C -0.246 -0.119 1.402", "F -0.070 1.118 2.080", "H 1.979 0.922 -1.405", "H 0.346 -2.134 -0.927", "H -1.829 0.965 -1.280", "H -1.281 -0.452 1.587", "H 0.435 -0.851 1.867"], "the reactants' complex": ["O -0.961 0.614 2.083", "Si 0.236 0.161 1.031", "O 0.665 1.561 0.241", "O -0.150 -1.033 0.047", "C 1.679 -0.353 2.140", "F 2.097 0.718 2.994", "O -3.411 0.866 0.836", "O 2.250 1.111 -1.979", "O 1.237 -1.406 -2.125", "O -2.588 -1.075 -0.884", "H -1.854 0.767 1.689", "H 1.259 1.451 -0.540", "H -2.540 -0.785 -1.807", "H 2.561 -0.643 1.546", "H 1.421 -1.198 2.799", "H -3.482 1.709 0.362", "H 3.191 1.040 -1.757", "H 1.947 0.175 -2.122", "H 0.602 -1.511 -2.849", "H 0.674 -1.286 -1.287", "H -1.628 -1.074 -0.553", "H -3.204 0.193 0.136"], "saddle 1": ["O -0.118 1.669 -0.644", "Si 0.106 0.409 -1.691", "O 1.603 -0.307 -1.745", "O 0.289 1.240 -3.144", "C -1.433 -0.659 -1.964", "F -2.130 -0.307 -3.164", "O 2.185 -0.886 1.836", "O 0.811 0.662 3.728", "O -1.187 0.720 1.769", "O 0.061 -0.916 0.292", "H -0.503 1.463 0.235", "H 1.705 -0.883 -0.971", "H -0.474 1.763 -3.426", "H -1.180 -1.727 -2.050", "H -2.155 -0.539 -1.143", "H 1.381 -0.922 1.220", "H 0.002 0.758 3.181", "H 1.397 0.132 3.142", "H -0.779 -0.062 1.235", "H -2.145 0.581 1.777", "H 2.852 -0.380 1.350", "H -0.289 -1.811 0.178"], "intermediate 1": ["O -2.440 -1.583 -0.130", "Si -1.219 -0.310 -0.327", "O -2.384 0.897 -0.581", "O -0.660 -0.616 1.250", "C -0.408 -1.117 -1.862", "F -1.123 -2.234 -2.416", "O 0.068 0.957 -0.414", "O 2.681 0.270 -0.313", "O 0.666 2.440 1.808", "O 1.842 -0.253 2.350", "H -2.572 -2.098 -0.938", "H -3.278 0.524 -0.591", "H -1.121 -1.372 1.639", "H 0.600 -1.491 -1.617", "H -0.304 -0.390 -2.683", "H -0.060 1.558 -1.161", "H 1.726 0.537 -0.408", "H 3.181 1.094 -0.409", "H 0.383 1.966 0.986", "H 1.151 1.741 2.283", "H 0.931 -0.425 2.012", "H 2.341 -0.094 1.521"], "saddle 2": ["O 0.923 1.849 0.496", "Si -0.499 1.013 0.459", "O -0.267 -0.224 1.551", "O -0.609 0.520 -1.121", "C -2.884 -0.437 0.455", "F -2.862 -0.872 -0.994", "O -1.536 2.218 0.912", "O 3.080 0.282 -0.224", "O 2.081 -1.645 1.525", "O 1.610 -0.278 -2.526", "H 1.738 1.346 0.256", "H -1.144 -0.684 1.485", "H -1.394 -0.045 -1.295", "H -3.186 -1.372 0.967", "H -3.786 0.206 0.487", "H -2.442 1.873 0.976", "H 2.685 0.046 -1.095", "H 2.835 -0.468 0.367", "H 1.196 -1.207 1.557", "H 1.923 -2.500 1.096", "H 1.759 0.351 -3.248", "H 0.780 0.029 -2.086"], "the products' complex": ["O -3.199 0.834 1.111", "Si -1.662 0.614 0.517", "O -0.956 2.113 0.719", "O -1.977 0.370 -1.085", "C 2.092 0.970 -0.818", "F 1.902 1.850 0.279", "O -0.811 -0.538 1.201", "O 1.269 0.107 2.704", "O -0.216 -1.235 -2.458", "O 0.382 -2.429 -0.107", "H -3.264 1.097 2.040", "H 0.014 2.131 0.659", "H -1.347 -0.191 -1.598", "H 3.153 1.007 -1.095", "H 1.454 1.318 -1.640", "H 1.801 -0.037 -0.495", "H 1.753 0.742 2.154", "H 0.468 -0.129 2.145", "H -0.685 -1.842 -3.050", "H 0.037 -1.783 -1.668", "H -0.111 -1.716 0.425", "H -0.097 -3.254 0.060"]}, "run_times": ["search by a learned potential (OrbMol-v2) plus a model of solvation, 3 runs (11 to 22 atoms): 62 to 997 s each on 16 vCPUs (AMD EPYC).", "convergence of saddles, with the descents to their ends, by B3LYP-D4 in C-PCM water, in PySCF, 2 runs (22 atoms): 370 to 395 s each on 8 vCPUs (AMD EPYC).", "relaxation of the lowest candidates by B3LYP-D4 in C-PCM water, in PySCF, 3 runs (22 atoms): 256 to 416 s each on 8 vCPUs (AMD EPYC, Intel Xeon).", "vibrations by B3LYP-D4 in C-PCM water, in PySCF, 5 runs (22 atoms): 347 to 616 s each on 16 vCPUs (AMD EPYC, Intel Xeon).", "relaxation of the lowest candidates by B3LYP-D4 in C-PCM water, in PySCF, 5 runs (3 to 11 atoms): 17 to 108 s each on 4 vCPUs (AMD EPYC, Intel Xeon).", "vibrations by B3LYP-D4 in C-PCM water, in PySCF, 5 runs (3 to 11 atoms): 7 to 157 s each on 4 vCPUs (AMD EPYC, Intel Xeon).", "search by a learned potential (OrbMol-v2) plus a model of solvation, 3 runs (3 to 9 atoms): 10 to 208 s each on 4 vCPUs (AMD EPYC).", "def2-TZVPD single points in PySCF, in four functionals in SMD water, and in ωB97M-V also in C-PCM and a vacuum, 10 runs (3 to 22 atoms): 18 to 587 s each on 4 vCPUs (AMD EPYC, Intel Xeon)."]}